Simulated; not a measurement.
{"formula": "BaCa3Au", "space_group": "Pm-3m", "property": "magnetic ground state among collinear orders", "method": {"name": "r²SCAN", "program": "dft", "known_error": "On metals with no moment on V to Ni or in an f shell in our tests, it told rightly whether a magnet has a net moment or is an antiferromagnet in 4 of 7, gave moments to 7 of 18 that have no magnetic order, and made weak magnets' moments several times too large. Its competing phases and elements may have used any of our builds. Put on one zero, their energies agreed within 0.13 meV per atom in nine of ten, but about one magnetic run in fifty ended in another state."}, "notes": ["The moments are spins alone, and a site's is that within a sphere whose radius is about 0.4 of its atom's shortest bond.", "The values with spin–orbit coupling rest on a further run, with no atom moved and the spins started along c. All the others leave it out.", "The polarisation is averaged over about 0.1 eV.", "r²SCAN can give a metal moments that are too large, or that the real one lacks, and can choose the wrong order."], "caution": "Some of these results are doubtful; see the notes after them.", "values": {"magnetic_order": "ferromagnetic", "kind_of_order_is_decided_in_this_method": true, "net_moment_μB_per_formula_unit": 0.3, "magnetisation_T": 0.017, "site_moments_μB": {"Ba": 0.17}, "spin_polarisation_at_fermi_level_percent": 10, "with_spin_orbit": {"net_spin_moment_μB_per_formula_unit": 0.02}, "without_it_on_the_same_k_points": {"net_spin_moment_μB_per_formula_unit": 0.06}, "list_of_orders": [{"order": "parallel spins", "energy_meV_per_magnetic_atom": 0}, {"order": "no moments", "energy_meV_per_magnetic_atom": 73}]}, "structure": {"cell": {"a": 5.899}, "sites": [["Ba", "1a", 0, 0, 0], ["Ca", "3c", 0, 0.5, 0.5], ["Au", "1b", 0.5, 0.5, 0.5]], "relaxed_in": "r²SCAN", "starting_structure": "a calculated one from the Alexandria database"}, "ground_state": {"method": "r²SCAN", "program": "dft", "energy_above_hull_meV_per_atom": 26}, "notes_on_the_results": {"notes": ["By their coarse meshes of k-points, the list's energies can be several meV off.", "This is the lowest state found from four collinear starts. The list's distances and energies, per Ba, are from rougher runs with fewer k-points, on the structure relaxed from parallel spins. With the two compared states relaxed and with the full k-points, the best other state lies 58 meV per Ba higher.", "Its states at the Fermi level have no value with spin–orbit coupling, since the ground state and the further runs with it and without it don't all have the same net moment, which may or may not be the coupling's doing.", "The moments vanish in a run with spin–orbit coupling, so the magnetic order that is given may exist only without it."]}}